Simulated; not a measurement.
{"formula": "SrTiO3", "space_group": "Pm-3m", "property": "point defect", "of": {"defect": "O vacancy"}, "method": {"name": "r²SCAN supercell at one k-point, searched from several starting structures in PBEsol, corrected for its size, and set against HSE06's band edges, with the energies of the states that are stable or nearly so from a larger supercell of 130 atoms", "program": "VASP 6.6.1, with our DFT code for the band edges and the permittivity, and pydefect 0.10.1 for the correction", "known_error": "Seven anion vacancies' levels were 0.6 eV from measured ones on average; formation energies were 0.5 eV off for Schottky and Frenkel pairs, nearly all in halides, and a like calculation of neutral oxygen vacancies was 0.8 eV off; those tests had no larger supercell."}, "notes": ["In such a compound of Ti, HSE06's gap may be too wide as well as too narrow, and the levels' depths err with it. The edges' error also passes into the formation energies of charged states, and of those with a shallow or localised carrier.", "The remaining notes are on the crystal's structure and ground state.", "The gap in r²SCAN is typically 20 to 30% too narrow, by our tests."], "caution": "Some of these results are doubtful; see the notes after them.", "values": {"host_band_gap_eV": 3.34, "stable_charges": [2, 1, 0], "further_charges_may_be_stable": true, "transition_levels": [{"charges": "+2/+1", "above_valence_band_eV": 3.33, "below_conduction_band_eV": 0.0, "kind": "shallow donor"}, {"charges": "+1/0", "above_valence_band_eV": 3.34, "below_conduction_band_eV": 0.0, "kind": "shallow donor"}], "formation_energy_with_fermi_level_at_valence_band_top_eV": {"+2": -6.46, "+1": -3.13, "0": 0.21}, "formation_energy_with_fermi_level_in_mid_gap_eV": -3.12, "growth_for_these_energies": {"favours_the_defect": "most", "chemical_potentials_from_elements_at_0_K_eV": {"O": -5.39}, "in_equilibrium_with": ["solid Sr₄Ti₃O₁₀ from the Materials Project", "solid Ti₂O from the Materials Project"]}, "opposite_growth": {"chemical_potentials_from_elements_at_0_K_eV": {"O": -1.1}, "in_equilibrium_with": ["O₂ gas at 1000 K and 1 bar"], "adds_to_formation_energy_eV": 4.29}}, "structure": {"cell": {"a": 3.907}, "sites": [["Sr", "1a", 0, 0, 0], ["Ti", "1b", 0.5, 0.5, 0.5], ["O", "3c", 0, 0.5, 0.5]], "relaxed_in": "r²SCAN", "starting_structure": "a measured one from the Crystallography Open Database"}, "ground_state": {"method": "r²SCAN", "program": "our DFT code", "energy_above_hull_meV_per_atom": 0, "magnetic_order": "none"}, "notes_on_the_results": {"notes": ["The perfect crystal gains by a distortion that a defect or a carrier set off in another calculation, so it is probably unstable at 0 K, and these numbers are for the undistorted form.", "Charges from +2 to 0 were calculated, in a supercell of 60 atoms whose images lie 9.6 Å apart. There, at one mean-value k-point, away from Γ, VASP relaxed six defect structures with PBEsol, and then, with r²SCAN, the best at each charge that the defect held. A relaxation stops, often at its first step in the second functional, once it is predicted to gain under 4 meV more in the first or 8 meV in the second, and that gain is counted. One that runs out of steps may have up to 50 meV left. The size correction (after Kumagai and Oba) uses a static permittivity taken as over 200. In our DFT code's perturbation theory with r²SCAN a polar vibration is imaginary, at 87i cm⁻¹, so the crystal has no static permittivity of its own, and that vibration is taken as real and very soft.", "Aligned by the mean electrostatic potential, HSE06's valence-band top lies 0.70 eV below r²SCAN's, and its conduction-band bottom 0.40 eV above r²SCAN's, whose gap is 2.24 eV with the supercell's settings. Unless it is said below, a deep level stays put while those edges move, so its depth changes by that edge's shift.", "With r²SCAN, VASP also relaxed the states that are stable or nearly so in a larger supercell, of 130 atoms whose images lie 12.4 Å apart, and corrected them likewise. That changed their energies by −0.10 eV at +2. The results include those changes, while the structures and any other state's energy are the first cell's. Counting from the valence-band top, the first cell alone gave (+2/+1) shallow, under 0.01 eV from the conduction-band bottom by a hydrogen-like model; (+1/0) shallow, under 0.01 eV from the conduction-band bottom by a hydrogen-like model. A still larger cell might move the formation energy by up to as much again, either way.", "The level (+2/+1) is shallow: no deeper state of its electron was found by a search that began in PBEsol, and a hydrogen-like model with a calculated band mass of 0.9 free-electron masses binds it by under 0.01 eV. The level (+1/0) is shallow: no deeper state of its electron was found by a search that began in PBEsol, and a hydrogen-like model with a calculated band mass of 0.9 free-electron masses binds it by under 0.01 eV.", "At a charge of +2, its 2 nearest Ti (at first 1.95 Å away) move about 0.15 Å outwards.", "No run was made at a negative charge, since the search stops where PBEsol shows no level of the defect's own for more electrons, so such a state isn't ruled out.", "O₂ is taken as no richer than at 1000 K and 1 bar, and all else is at 0 K. With the Fermi level less than 3.23 eV above the valence-band top its energy is below zero, so it would form until it had pushed the Fermi level back."]}, "run_times": {"this_property": ["Our DFT code, r²SCAN single point (5 atoms, 128 k-points): 6 s on 4 vCPUs (Intel Xeon Platinum 8259CL).", "Our DFT code, HSE06 single point (5 atoms, 128 k-points): 5 s on 16 vCPUs (AMD EPYC).", "Our DFT code, r²SCAN single point with band energies (5 atoms, 500 k-points, bands at 4 k-points): 4 s on 4 vCPUs (AMD EPYC).", "Our DFT code, r²SCAN DFPT Γ-point phonons, permittivity and Born charges with their ground state (5 atoms, 256 k-points, 256-point k-mesh for the density and further k-points of its own for the field's response): 16 s on 4 vCPUs (Intel Xeon 6975P-C).", "pydefect, finite-size charge corrections, 6 runs: 2 to 3 s each on 4 vCPUs, summing to 13 s.", "Its runs, timed or not, include those on the perfect crystal, and any on an element, but not those behind its hull of competing phases."]}}